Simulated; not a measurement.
{"material": "amorphous SiO₂/largely crystalline HfO₂ with an oxide layer of 50% Dy and 50% Zr, at 3.6×10¹⁴ cations/cm²", "family": "thinner and thicker dipole layers between amorphous silica and largely crystalline hafnia", "design": {"dopant": "Dy", "codopant": "Zr", "share": 50, "cations": 4}, "added_cations_1e14_per_cm2": {"Dy": 1.81, "Zr": 1.81}, "method": "Learned potentials made this structure. NEP89 quenched the two films, and PET-MAD relaxed them, and then, with every mass set to 25 u, melted the middle of the stack at 5000 K, held it at 3200 K for 4.5 ps, cooled it to 1400 K in 9 ps and then to 100 K, and relaxed it. r²SCAN in our DFT code at 500 eV (PAW, Γ point, dipole correction) then relaxed it for up to 12 steps, towards 0.12 eV/Å. Atoms tagged 0 stayed where the potentials put them, and those tagged 2 moved as one body. The undoped stacks' and crystalline oxides' values were calculated beforehand in our DFT code, with the same PAW files. A threshold shift is the vacuum step of a blank, which is the same stack with a layer of HfO₂, less this stack's. The learned potential is poor for open 4f shells, so it melted Y in place of Dy, and only the DFT relaxation tells the two apart. There Dy is trivalent, with its 4f electrons held in the core, so their levels are left out of the gap. The blank's layer has as many cations as this one. What HSE06 adds to the blank is taken from a blank with eight. No cell was tested for whether bonds still join the silica to the hafnia.", "check_against_measurements": "At this dose the method failed its check. With La, Al and Y, mean shifts from the blank were 0.165 V off, where predicting no shift gives 0.166, though the three came out in the measured order. From the stack with no layer, which wasn't the check's zero, they were 0.05 V off. The measured values were interpolated or scaled from other doses, and the other elements and quantities are unchecked at this one. Measured with Dy alone, in other stacks: about −0.25 V from a 1 nm cap, of which an unknown share reached the interface (Van Elshocht et al., Journal of Vacuum Science and Technology B 27, 209, 2009). No measured shift was compared for Zr.", "limits": "There is no silicon channel, gate metal or fixed charge, and the layer was put at the interface by hand. The potentials have no explicit long-range electrostatics. PET-MAD's energies favour large dipoles more than r²SCAN's do, so it probably exaggerates differences between layers. The slab's free faces can set its gap. The melt's height is fixed by an assumed volume for each oxide, which the added thickness mostly repeats.", "note": "This is one small glass. Its step scatters from glass to glass by 0.6 to 1.2 V, depending on the layer, so only the mean of many is a prediction. A state's shares are as our DFT code divides it among the atoms, and another division would give other shares.", "caution": "Some of these results are doubtful; see the notes after them.", "zero_of_the_shifts": "The blank only adds HfO₂ to HfO₂, which should shift nothing, yet its vacuum step lies 0.21 ± 0.05 V from that of the stack with no layer, for an unknown cause. So the zero of these shifts is unsure by about that much, and those from the blank were mostly more negative than the measured ones. This layer's mean shift is negative from the blank and positive from the stack with no layer, so the calculation doesn't show which way it moves a threshold.", "threshold_shift_of_all_cells_V": {"mean": -0.064, "standard_error": 0.065, "cells": 128, "mean_from_the_stack_with_no_layer": 0.15}, "r2SCAN": {"vacuum_step_hafnia_less_silica_eV": -1.285, "slab_gap_eV": 4.039, "highest_filled_state_shares": {"O": 0.94, "Si": 0.0, "Hf": 0.06, "Zr": 0.0, "Dy": 0.0}, "lowest_empty_state_shares": {"O": 0.37, "Si": 0.0, "Hf": 0.62, "Zr": 0.0, "Dy": 0.0}, "threshold_shift_V": 0.96, "largest_force_left_eV_per_angstrom": 0.082, "dopants": {"Dy": {"effective_coordination_number": 4.71, "oxygen_bond_angstrom": 2.234, "share_of_its_oxygens_on_Si": 0.67, "share_of_its_oxygens_on_Hf": 0.67}, "Zr": {"effective_coordination_number": 5.33, "oxygen_bond_angstrom": 2.081, "share_of_its_oxygens_on_Si": 0.9, "share_of_its_oxygens_on_Hf": 0.3}}, "Si_O_Si_bridges": 39, "oxygens_on_one_Si": 18, "O_O_bonds": 0}, "structure_from_the_learned_potentials": {"cell_angstrom": [10.5, 10.5, 28.0], "elements": "O Si O O O O Si O O O Si O O O Si O O Si O Si O Si O O O Si O Si Si O Si Si O O O O Si O O O O O Si O O O O O Si Si Si Si O O O O O O O O Si O O Si Si Si O O Si O Si O Hf O O O Hf Hf Hf O O O Hf Hf O O O Hf Hf O O Hf O O O O Hf O O Hf Hf Hf O O O O O O Hf O Hf O O O O O Hf O Hf Hf O Hf O Hf O O O O O O Hf O Hf O O O O O Hf Hf O O O O O O Zr O O O Dy Dy O O Zr", "tags": "10101111011001011011101010001011110111000010000100101010010000010110110022222221112212211212111112211222112221112121212121212121221122121211121111111111111", "positions_angstrom": [[7.348, 6.066, 18.385], [9.276, 6.598, 8.802], [1.808, 8.577, 12.178], [2.996, 5.014, 5.085], [8.406, 9.67, 12.591], [6.278, 8.267, 12.431], [9.59, 7.348, 14.31], [0.411, 0.39, 12.311], [1.563, 6.036, 6.816], [8.487, 6.503, 10.285], [1.83, 10.212, 12.325], [9.256, 2.443, 7.369], [2.486, 1.594, 8.809], [6.11, 0.298, 13.271], [8.118, 1.306, 7.258], [6.668, 10.239, 10.704], [3.956, 7.232, 11.424], [5.619, 5.34, 8.356], [2.833, 0.343, 11.23], [3.448, 0.656, 9.783], [5.792, 5.657, 13.067], [3.418, 9.474, 7.339], [0.011, 5.184, 10.706], [8.483, 7.932, 8.283], [5.761, 9.631, 15.567], [4.455, 5.193, 5.788], [5.246, 6.572, 5.425], [1.819, 4.564, 6.152], [6.423, 0.495, 14.875], [4.248, 5.209, 7.445], [1.898, 0.741, 15.243], [0.461, 3.669, 10.282], [0.877, 3.927, 13.788], [9.701, 2.715, 10.655], [0.328, 7.123, 8.748], [8.297, 4.516, 11.994], [6.869, 9.772, 12.233], [3.272, 7.584, 14.059], [0.644, 3.569, 8.656], [4.739, 2.2, 7.502], [10.146, 8.079, 6.374], [4.772, 8.794, 6.763], [9.254, 5.755, 11.546], [6.522, 4.073, 7.836], [7.016, 1.912, 6.224], [3.622, 9.763, 8.941], [6.17, 6.789, 7.883], [4.878, 1.4, 9.989], [5.922, 2.996, 6.746], [5.887, 7.631, 6.51], [6.485, 1.22, 10.055], [8.675, 8.676, 6.858], [2.394, 10.441, 13.885], [8.685, 10.321, 6.907], [1.746, 3.479, 11.251], [0.257, 4.085, 6.049], [2.465, 3.141, 6.673], [9.566, 6.73, 12.77], [2.119, 8.528, 7.192], [7.323, 1.287, 8.673], [10.026, 3.853, 7.502], [3.101, 0.407, 6.606], [5.366, 3.873, 5.486], [2.031, 4.283, 12.673], [0.922, 7.451, 7.255], [8.466, 2.9, 11.705], [7.087, 2.373, 11.028], [9.201, 5.213, 7.903], [2.77, 7.3, 12.501], [5.51, 5.293, 9.929], [3.167, 1.871, 7.354], [7.318, 8.254, 6.02], [9.792, 2.33, 21.386], [8.437, 9.333, 22.846], [3.186, 5.829, 22.856], [8.437, 5.829, 22.848], [9.805, 5.828, 21.379], [7.135, 4.077, 22.485], [9.804, 9.33, 21.377], [9.836, 7.621, 17.303], [8.717, 2.148, 13.086], [7.283, 9.062, 18.375], [1.89, 7.579, 22.486], [7.142, 7.58, 22.477], [1.812, 5.864, 18.96], [8.378, 0.593, 20.896], [5.987, 2.331, 22.914], [0.77, 3.293, 15.616], [8.617, 7.624, 18.761], [3.128, 4.072, 20.905], [1.781, 4.443, 16.837], [1.882, 0.581, 22.493], [9.721, 4.265, 16.919], [4.381, 9.325, 19.306], [5.68, 5.592, 15.661], [6.66, 0.89, 18.008], [5.505, 9.506, 17.62], [0.734, 2.33, 22.915], [5.657, 4.077, 21.101], [5.275, 2.26, 17.475], [2.784, 3.994, 18.699], [4.552, 5.83, 21.383], [0.409, 4.077, 21.103], [5.997, 5.835, 22.906], [1.764, 2.25, 18.65], [4.129, 0.545, 17.382], [3.141, 7.582, 20.902], [5.656, 0.584, 21.101], [4.54, 2.331, 21.392], [4.302, 2.382, 19.277], [2.718, 0.494, 18.842], [4.329, 5.766, 19.243], [5.998, 9.328, 22.907], [1.946, 10.016, 16.294], [5.667, 7.581, 21.089], [9.202, 2.272, 19.086], [7.135, 0.582, 22.485], [0.308, 1.266, 15.191], [4.552, 9.331, 21.385], [5.759, 6.566, 11.41], [3.178, 2.332, 22.874], [3.022, 7.598, 18.758], [8.379, 4.07, 20.897], [8.536, 4.162, 18.568], [0.745, 5.833, 22.91], [1.882, 9.225, 18.937], [3.186, 9.332, 22.857], [4.243, 3.996, 17.205], [0.408, 0.584, 21.102], [3.127, 0.593, 20.907], [5.573, 5.585, 17.638], [2.119, 7.3, 16.907], [1.884, 4.077, 22.492], [8.429, 2.331, 22.865], [0.313, 6.564, 15.145], [0.419, 7.58, 21.093], [4.823, 7.594, 17.373], [8.392, 7.582, 20.892], [8.382, 0.445, 18.88], [0.491, 6.008, 17.368], [9.6, 9.445, 19.311], [0.744, 9.327, 22.908], [10.347, 8.843, 14.378], [8.091, 7.347, 14.851], [7.985, 0.466, 15.217], [6.731, 3.687, 17.858], [9.452, 0.382, 13.74], [9.713, 5.768, 19.209], [3.457, 3.85, 13.226], [5.72, 1.919, 15.377], [5.144, 3.95, 14.362], [5.99, 7.452, 14.608], [2.533, 2.175, 15.577], [1.967, 5.905, 12.463], [1.701, 8.258, 15.238]]}, "structure_after_r2SCAN": {"cell_angstrom": [10.5, 10.5, 28.0], "elements": "O Si O O O O Si O O O Si O O O Si O O Si O Si O Si O O O Si O Si Si O Si Si O O O O Si O O O O O Si O O O O O Si Si Si Si O O O O O O O O Si O O Si Si Si O O Si O Si O Hf O O O Hf Hf Hf O O O Hf Hf O O O Hf Hf O O Hf O O O O Hf O O Hf Hf Hf O O O O O O Hf O Hf O O O O O Hf O Hf Hf O Hf O Hf O O O O O O Hf O Hf O O O O O Hf Hf O O O O O O Zr O O O Dy Dy O O Zr", "tags": "10101111011001011011101010001011110111000010000100101010010000010110110022222221112212211212111112211222112221112121212121212121221122121211121111111111111", "positions_angstrom": [[7.712, 5.74, 18.129], [9.276, 6.598, 8.802], [1.952, 8.402, 12.063], [2.996, 5.014, 5.085], [8.611, 9.703, 12.284], [6.543, 8.196, 12.442], [9.734, 7.177, 14.289], [0.596, 0.255, 12.256], [1.563, 6.036, 6.816], [8.512, 6.415, 10.297], [1.987, 10.024, 12.274], [9.256, 2.443, 7.369], [2.486, 1.594, 8.809], [6.315, 0.249, 13.103], [8.118, 1.306, 7.258], [6.658, 10.118, 10.578], [4.212, 7.332, 11.306], [5.619, 5.34, 8.356], [2.984, 0.264, 11.25], [3.485, 0.66, 9.78], [5.995, 5.627, 12.828], [3.418, 9.474, 7.339], [0.094, 5.087, 10.726], [8.483, 7.932, 8.283], [5.938, 9.416, 15.32], [4.455, 5.193, 5.788], [5.246, 6.572, 5.425], [1.819, 4.564, 6.152], [6.616, 0.287, 14.707], [4.248, 5.209, 7.445], [2.071, 0.503, 15.192], [0.567, 3.588, 10.276], [1.235, 3.778, 13.624], [9.843, 2.592, 10.676], [0.328, 7.123, 8.748], [8.398, 4.365, 11.992], [7.042, 9.69, 12.089], [3.473, 7.428, 13.935], [0.644, 3.569, 8.656], [4.739, 2.2, 7.502], [10.146, 8.079, 6.374], [4.772, 8.794, 6.763], [9.323, 5.63, 11.539], [6.522, 4.073, 7.836], [7.016, 1.912, 6.224], [3.622, 9.763, 8.941], [6.17, 6.789, 7.883], [4.917, 1.415, 9.991], [5.922, 2.996, 6.746], [5.887, 7.631, 6.51], [6.51, 1.156, 10.054], [8.675, 8.676, 6.858], [2.521, 10.134, 13.858], [8.685, 10.321, 6.907], [1.937, 3.369, 11.096], [0.257, 4.085, 6.049], [2.465, 3.141, 6.673], [9.637, 6.627, 12.728], [2.119, 8.528, 7.192], [7.323, 1.287, 8.673], [10.026, 3.853, 7.502], [3.101, 0.407, 6.606], [5.366, 3.873, 5.486], [2.379, 4.123, 12.506], [0.922, 7.451, 7.255], [8.612, 2.746, 11.72], [7.19, 2.226, 11.094], [9.201, 5.213, 7.903], [3.014, 7.191, 12.362], [5.534, 5.25, 9.919], [3.167, 1.871, 7.354], [7.318, 8.254, 6.02], [10.152, 2.002, 21.153], [8.797, 9.006, 22.613], [3.547, 5.502, 22.623], [8.797, 5.502, 22.614], [10.165, 5.501, 21.146], [7.496, 3.749, 22.252], [10.165, 9.003, 21.144], [10.255, 7.377, 17.14], [8.867, 2.043, 13.125], [7.697, 8.774, 17.993], [2.25, 7.252, 22.253], [7.502, 7.252, 22.244], [2.175, 5.567, 18.791], [8.739, 0.266, 20.663], [6.347, 2.004, 22.681], [1.065, 3.089, 15.424], [8.95, 7.327, 18.524], [3.489, 3.744, 20.672], [2.108, 4.183, 16.652], [2.242, 0.254, 22.26], [10.045, 3.997, 16.706], [4.787, 8.931, 19.051], [6.007, 5.118, 15.368], [6.931, 0.586, 17.906], [5.864, 9.216, 17.382], [1.095, 2.002, 22.682], [6.018, 3.75, 20.868], [5.584, 1.977, 17.27], [3.102, 3.665, 18.517], [4.913, 5.502, 21.15], [0.769, 3.75, 20.87], [6.357, 5.507, 22.673], [2.065, 1.941, 18.449], [4.45, 0.231, 17.164], [3.501, 7.254, 20.668], [6.017, 0.256, 20.868], [4.901, 2.003, 21.159], [4.597, 2.036, 19.068], [3.037, 0.186, 18.6], [4.733, 5.526, 19.007], [6.358, 9.001, 22.674], [2.086, 9.811, 16.278], [6.028, 7.254, 20.856], [9.54, 1.962, 18.849], [7.496, 0.255, 22.252], [0.503, 1.071, 15.089], [4.912, 9.004, 21.152], [6.004, 6.626, 11.245], [3.538, 2.005, 22.641], [3.398, 7.276, 18.541], [8.74, 3.743, 20.664], [8.864, 3.86, 18.347], [1.106, 5.506, 22.677], [2.268, 8.89, 18.799], [3.546, 9.005, 22.624], [4.546, 3.702, 17.093], [0.769, 0.256, 20.869], [3.488, 0.266, 20.674], [5.93, 5.244, 17.362], [2.465, 7.033, 16.708], [2.244, 3.749, 22.259], [8.789, 2.004, 22.632], [0.533, 6.371, 14.971], [0.78, 7.253, 20.86], [5.285, 7.266, 16.969], [8.752, 7.254, 20.659], [8.727, 0.141, 18.632], [0.845, 5.723, 17.225], [9.924, 9.135, 19.102], [1.105, 9.0, 22.676], [10.46, 8.682, 14.322], [8.25, 7.134, 14.873], [8.17, 0.184, 15.099], [7.066, 3.368, 17.64], [9.632, 0.19, 13.652], [10.068, 5.457, 18.983], [3.815, 3.631, 12.996], [5.985, 1.722, 15.207], [5.701, 3.662, 13.825], [6.114, 7.177, 14.549], [2.772, 1.909, 15.448], [2.345, 5.734, 12.243], [1.883, 8.057, 15.13]]}, "notes_on_the_results": {"known_limit": "Where our DFT code holds a lanthanide's 4f shell in the core, it uses pslibrary's PAW files with an added f projector. That projector was set by agreement with VASP, so a repeat in VASP isn't wholly independent. "}, "run_times": ["melt and quench of 2 cells with the learned potential PET-MAD, 64 runs (155 atoms): 1,913 to 5,503 s each on 4 vCPUs (AMD EPYC, Intel Xeon).", "r²SCAN relaxation in our DFT code, 128 runs (155 atoms): 96 to 713 s each on 16 vCPUs (AMD EPYC, Intel Xeon).", "HSE06 single point in our DFT code, 4 runs (155 atoms): 552 to 812 s each on 16 vCPUs (AMD EPYC)."]}